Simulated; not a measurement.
{"formula": "Sr2CdWO6", "space_group": "I4/m", "property": "surface energy and band edges", "of": {"face": "(0 0 1)", "terminations": ["O, with 2 Sr at 0.16 Å beneath it as cut", "CdWO4, with O at 1.92 Å beneath it as cut"]}, "method": {"name": "r²SCAN on a slab, with HSE06 for the band edges that are marked so", "program": "dft", "known_error": "In our tests on ten faces, ionisation energies were on average 0.4 eV off in HSE06 and 0.8 in r²SCAN, and up to 1.1 and 1.7 too low (MgO), and seven faces' affinities 0.3 and 0.4 eV off on average, and up to 0.9 and 1.2; the surface energy is untested."}, "notes": ["The band edges are the crystal's own, and leave out the face's states in the gap, which either side may hold.", "The cut breaks 12.2 Sr–O (2.58 Å), 3.1 Cd–O (2.24 Å) and 3.1 W–O (1.92 Å) bonds per nm², besides 12.2 Sr–O (3.29 Å) contacts, for the two new faces together.", "The slab's two sides differ, so its energy and stress are their means, and any pair of numbers is in the order of the terminations.", "The slab is bare and stoichiometric. A learned potential (PET-OMat) chose its cut and starting positions, from which r²SCAN relaxed it, with its middle held. A reconstruction may have been missed.", "The values leave out spin–orbit coupling.", "The remaining notes are on the crystal's structure and ground state.", "A real form can lie above another if it is made at high pressure or temperature. DFT can also misrank two forms, as r²SCAN puts rutile above anatase, and hcp Co above bcc.", "In a wide-gap oxide of Ti, V, Nb, Ta, Mo or W, the gap in r²SCAN is typically 0 to 15% below the measured edge of absorption, by our tests."], "caution": "Some of these results are doubtful; see the notes after them.", "structure": {"cell": {"a": 5.724, "c": 8.325}, "sites": [["Sr", "4d", 0, 0.5, 0.25], ["Cd", "2a", 0, 0, 0], ["W", "2b", 0, 0, 0.5], ["O", "4e", 0, 0, 0.2691], ["O", "8h", 0.2082, 0.3356, 0]], "relaxed_in": "r²SCAN", "starting_structure": "a calculated one from the Materials Project", "slab": {"atoms": 50, "thickness_A": 20.8, "surface_cell": {"a": 5.72, "b": 5.72, "gamma": 90.0}}}, "values": {"mean_surface_energy_J_per_m2": 1.17, "ionisation_energy_eV": [4.53, 5.95], "electron_affinity_eV": [0.97, 2.38], "ionisation_energy_hse06_eV": [5.23, 6.59], "electron_affinity_hse06_eV": [0.59, 1.95], "filled_surface_states_above_valence_top_eV": 0.56, "mean_tensile_surface_stress_averaged_over_directions_N_per_m": 1.3, "outer_atoms_move_out_from_slab_middle_A": [{"O": 0.04}, {"Cd": 0.15, "W": -0.26, "O": -0.06}]}, "ground_state": {"method": "r²SCAN", "program": "dft", "energy_above_hull_meV_per_atom": 17, "magnetic_order": "none"}, "notes_on_the_results": {"notes": ["Relaxed in a learned potential, the crystal itself gains a little by distorting, which may have lowered this surface energy by up to 0.06 J/m².", "Another cut of this face, which the learned potential puts about as low or lower, wasn't calculated to the end or failed a check.", "The remaining notes are on the crystal's structure and ground state.", "The crystal lies 17 meV per atom above another structure of this formula, one from the Materials Project in space group P2_1/c."]}, "run_times": {"this_property": ["The learned potential PET-OMat, first guess at the structure, which DFT may not use (10 atoms): 11 s on 4 vCPUs (Intel Xeon).", "The learned potential PET-OMat, screening and relaxations of candidate slabs, 3 runs (at most 128 atoms): from 90 s (1 face) to 12 min (13 faces) on 16 vCPUs (AMD EPYC), summing to 16 min.", "r²SCAN relaxation in a fixed cell, 7 runs (cell with vacuum): from 18 s (30 atoms, 9 k-points, 6 steps) to 62 s (100 atoms, 4 k-points, 8 steps) on 16 vCPUs (Intel Xeon), summing to 5.2 min.", "r²SCAN single point, 10 runs: from 11 s (20 atoms, 72 k-points) to 50 s (100 atoms, 9 k-points, cell with vacuum) on 16 vCPUs (Intel Xeon), summing to 5.3 min.", "r²SCAN single point, 5 runs: from 14 s (10 atoms, 108 k-points) to 52 s (30 atoms, 16 k-points, cell with vacuum) on 4 vCPUs (Intel Xeon), summing to 2.3 min.", "r²SCAN single point with band energies, 3 runs (cell with vacuum): from 49 s (50 atoms, 16 k-points, bands at 20 k-points) to 3.1 min (100 atoms, 9 k-points, bands at 20 k-points) on 16 vCPUs (Intel Xeon), summing to 5.0 min.", "r²SCAN single point with band energies (10 atoms, 4×4×4 k-mesh, bands at 1 k-point): 6 s on 4 vCPUs (Intel Xeon).", "HSE06 single point with band energies (10 atoms, 4×4×4 k-mesh, bands at 3 k-points): 18 s on 16 vCPUs (AMD EPYC).", "HSE06 single point, 3 runs (cell with vacuum): from 43 s (30 atoms, 9 k-points) to 1.7 min (60 atoms, 4 k-points) on 16 vCPUs (Intel Xeon), summing to 4.1 min.", "Together these used 9.7 vCPU-hours.", "These runs were for 4 cuts of its faces together."]}}